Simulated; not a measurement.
{"formula": "VNi6Pt5", "space_group": "Immm", "property": "relaxed structure and formation energy", "method": {"name": "r²SCAN", "program": "dft", "known_error": "On magnetic metals in our tests, it missed measured formation enthalpies by 0.08 eV per atom and volumes by 2% on average. Its competing phases and elements may have used any of our builds. Put on one zero, their energies agreed within 0.13 meV per atom in nine of ten, but about one magnetic run in fifty ended in another state."}, "notes": ["A learned potential took the relaxation's first steps, and DFT finished it. No distortion of lower symmetry was looked for, except any that an order of spins or orbitals brings, so the crystal may be unstable against one.", "The values with spin–orbit coupling rest on a further run, with no atom moved and the spins started along c. All the others leave it out.", "The hull is built from a list of measured and predicted phases of these elements, in the same method. Most of those were relaxed by a learned potential and then loosely by DFT, which in a few left the potential's cell as it was.", "In our tests the cohesive energies of 22 transition metals missed by 0.4 eV per atom on average, and a compound carries its elements' errors in proportion.", "The states at the Fermi level are averaged over about 0.1 eV.", "A label such as Ni1 counts that element's sites, in the structure's order.", "The formation energy is relative to bcc V, ferromagnetic fcc Ni and fcc Pt.", "Our list of phases has no other structure of this formula, so none was compared.", "r²SCAN can give a metal moments that are too large, or that the real one lacks, and can choose the wrong order."], "structure": {"cell": {"a": 3.775, "b": 7.173, "c": 11.382}, "sites": [["V", "2a", 0, 0, 0], ["Ni", "4h", 0, 0.2519, 0.5], ["Ni", "8l", 0, 0.2483, 0.1655], ["Pt", "2d", 0.5, 0, 0.5], ["Pt", "4i", 0, 0, 0.3331], ["Pt", "4j", 0.5, 0, 0.1584]], "relaxed_in": "r²SCAN", "before_relaxation": {"source": "a calculated one from the Alexandria database", "space_group": "Immm", "cell": {"a": 3.793, "b": 7.25, "c": 11.449}, "sites": [["V", "2a", 0, 0, 0], ["Ni", "4h", 0, 0.2549, 0.5], ["Ni", "8l", 0, 0.2471, 0.1644], ["Pt", "2d", 0.5, 0, 0.5], ["Pt", "4i", 0, 0, 0.3337], ["Pt", "4j", 0.5, 0, 0.159]]}}, "values": {"formation_energy_eV_per_atom": -0.187, "energy_above_hull_meV_per_atom": 57, "cohesive_energy_eV_per_atom": 5.27, "band_gap_eV": 0.0, "states_at_fermi_level_per_eV_per_atom": 1.0, "unenhanced_sommerfeld_coefficient_mJ_per_K2_per_mol_of_atoms": 2.37, "density_g_per_cm3": 14.85, "volume_Å3_per_atom": 12.84, "magnetic_order": "ferrimagnetic", "kind_of_order_is_decided_in_this_method": true, "net_moment_μB_per_formula_unit": 3.51, "formation_energy_with_spin_orbit_eV_per_atom": -0.184, "band_gap_with_spin_orbit_eV": 0.0, "states_at_fermi_level_with_spin_orbit_per_eV_per_atom": 1.02, "dimensions_of_bonding": 3, "is_polar": false, "nearest_neighbours_Å": {"Ni–Pt": 2.53, "V–Ni": 2.59}, "neighbours": {"V": "8 Ni at 2.59 Å and 4 Pt at 2.61 Å [cuboctahedron]", "Ni1": "6 Pt (2 at 2.53, 2 at 2.61 and 2 at 2.62 Å), 2 V at 2.59 Å and 4 Ni at 2.67 Å [cuboctahedron]", "Ni2": "1 V at 2.59 Å, 7 Pt (2 at 2.60, 4 at 2.61 and 1 at 2.70 Å) and 4 Ni (2 at 2.67 and 2 at 2.70 Å) [cuboctahedron]", "Pt1": "8 Ni at 2.61 Å and 4 Pt at 2.68 Å [cuboctahedron]", "Pt2": "8 Ni (6 at 2.61 and 2 at 2.62 Å) and 4 Pt (2 at 2.68 and 2 at 2.74 Å) [cuboctahedron]", "Pt3": "8 Ni (2 at 2.53, 4 at 2.60 and 2 at 2.70 Å), 2 V at 2.61 Å and 2 Pt at 2.74 Å [cuboctahedron]"}, "shortest_distances_of_other_pairs_Å": {"V–V": 3.77}, "lowest_mixture_of_other_formulas": [{"formula": "VNi5Pt6", "space_group": "Cmmm", "share_of_atoms": 0.5, "formation_energy_eV_per_atom": -0.263, "structure_is_from": "Alexandria"}, {"formula": "Ni3Pt", "space_group": "Pm-3m", "share_of_atoms": 0.333, "formation_energy_eV_per_atom": -0.09, "structure_is_from": "the Materials Project"}, {"formula": "VNiPt2", "space_group": "Pmmn", "share_of_atoms": 0.167, "formation_energy_eV_per_atom": -0.498, "structure_is_from": "Alexandria"}], "energy_above_that_mixture_meV_per_atom": 57}, "run_times": {"relaxation_and_ground_state": ["The learned potential PET-OMat, first guess at the structure, which DFT may not use (12 atoms): 11 s on 4 vCPUs (AMD EPYC).", "r²SCAN single point (12 atoms, 72 k-points, spin-polarised): 61 s on 4 vCPUs (Intel Xeon).", "r²SCAN single point (24 atoms, 144 k-points, spin-polarised, light settings): 8.0 min on 32 vCPUs (AMD EPYC).", "r²SCAN single point, 3 runs (spin-polarised, light settings): from 32 s (12 atoms, 288 k-points) to 2.6 min (24 atoms, 216 k-points) on 16 vCPUs, summing to 5.2 min.", "r²SCAN relaxation (12 atoms, 288 k-points, spin-polarised, 5 steps): 23 s on 16 vCPUs (AMD EPYC).", "r²SCAN single point (12 atoms, 288 k-points, light settings): 10 s on 4 vCPUs (Intel Xeon).", "r²SCAN single point, 29 runs (spin-polarised): from 9 s to 87 s (both of those: 12 atoms, 288 k-points, light settings) on 16 vCPUs, summing to 12 min.", "r²SCAN single point (24 atoms, 216 k-points, spin-polarised, light settings): 88 s on 32 vCPUs (Intel Xeon).", "r²SCAN single point with band energies (12 atoms, 540 k-points, bands at 233 k-points, spin-polarised): 40 s on 16 vCPUs (AMD EPYC).", "r²SCAN single point with density of states (12 atoms, 135 k-points, 1,080-point k-mesh for the density of states, spin-polarised): 22 s on 16 vCPUs (Intel Xeon).", "r²SCAN+SOC single point with density of states (12 atoms, 135 k-points, 1,080-point k-mesh for the density of states): 63 s on 16 vCPUs (AMD EPYC).", "Together these used 10 vCPU-hours."]}}